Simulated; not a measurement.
{"formula": "Ag3GeI2F6", "space_group": "C2/m", "property": "Bader charges", "method": {"name": "r²SCAN, with Bader's analysis of the density", "program": "our DFT code", "known_error": "In our tests on over 100 crystals, our DFT code's and VASP's mean charges of an element differed by 0.01 e in the median, and by about 0.3 e at most, in perchlorates, where our DFT code's match a calculation with all the electrons."}, "notes": ["A Bader charge is not an oxidation state: in a salt it's usually smaller, and in an alloy it also counts how the atoms share the space.", "Our own script averages the atoms' charges, and gives any maximum of the density on a bond between two like atoms of a non-metal or metalloid to those atoms.", "Electrons between the atoms, as in an electride, count as an atom's unless the density has a maximum there.", "The values leave out spin–orbit coupling."], "caution": "The crystal's structure or ground state is in some doubt; see the notes after the results.", "values": {"mean_charges_e": {"Ag": 0.63, "Ge": 2.78, "I": -0.06, "F": -0.76}, "mean_basin_volumes_Å3": {"Ag": 20.3, "Ge": 5.5, "I": 34.7, "F": 14.7}}, "structure": {"cell": {"a": 12.803, "b": 6.386, "c": 5.527, "beta": 89.44}, "sites": [["Ag", "2a", 0, 0, 0], ["Ag", "4f", 0.25, 0.25, 0.5], ["Ge", "2d", 0, 0.5, 0.5], ["I", "4i", 0.2048, 0, 0.1117], ["F", "4i", 0.3848, 0, 0.6921], ["F", "8j", 0.0606, 0.2977, 0.6812]], "relaxed_in": "r²SCAN", "starting_structure": "a calculated one from the Alexandria database"}, "ground_state": {"method": "r²SCAN", "program": "our DFT code", "energy_above_hull_meV_per_atom": 27, "magnetic_order": "none"}, "notes_on_the_results": {"notes": ["The remaining notes are on the crystal's structure and ground state.", "The ground state's Fermi level lies about 0.6 eV below a gap of about 2.3 eV, with 1 hole between them for every 12 atoms.", "By the formula's charges, there are holes on its Ag or its anions, which r²SCAN may spread too far. So the real crystal may have moments or a gap, as most other salts with such holes do in our calculations."]}, "run_times": {"this_property": ["Our DFT code, r²SCAN single point with Bader charges (12 atoms, 384 k-points): 24 s on 16 vCPUs (Intel Xeon)."]}}